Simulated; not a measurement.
{"formula": "TlIn3S5", "space_group": "C2/m", "property": "surface energy and band edges", "of": {"face": "(0 1 0)", "termination": "TlIn3S5, with TlIn3S5 at 1.93 Å beneath it as cut"}, "method": {"name": "r²SCAN on a slab, with HSE06 for the band edges that are marked so", "program": "dft", "known_error": "In our tests on ten faces, ionisation energies were on average 0.4 eV off in HSE06 and 0.8 in r²SCAN, and up to 1.1 and 1.7 too low (MgO), and seven faces' affinities 0.3 and 0.4 eV off on average, and up to 0.9 and 1.2; the surface energy is untested."}, "notes": ["The band edges are the crystal's own, and leave out the face's states in the gap.", "The cut breaks 8.8 In–S (2.53 to 2.69 Å) and 3.5 Tl–S (3.15 to 3.27 Å) bonds per nm², besides 1.8 In–S (3.10 Å) and 1.8 Tl–S (3.65 Å) contacts, for the two new faces together.", "The slab is bare and stoichiometric. A learned potential (PET-OMat) chose its cut and starting positions, from which r²SCAN relaxed it, with its middle held. A reconstruction may have been missed.", "The remaining notes are on the crystal's structure and ground state.", "The gap in r²SCAN is typically 20 to 30% too narrow, by our tests."], "caution": "Some of these results are doubtful; see the notes after them.", "values": {"surface_energy_J_per_m2": 0.45, "ionisation_energy_eV": 6.38, "electron_affinity_eV": 4.25, "ionisation_energy_hse06_eV": 6.66, "electron_affinity_hse06_eV": 4.1, "gap_at_face_eV": 1.76, "filled_surface_states_above_valence_top_eV": 0.37, "tensile_surface_stress_averaged_over_directions_N_per_m": -0.2, "outer_atoms_move_out_from_slab_middle_A": {"Tl": 0.36, "In": {"least": -0.52, "greatest": -0.09}, "S": {"least": -0.02, "greatest": 1.03}}}, "structure": {"cell": {"a": 20.585, "b": 3.86, "c": 12.926, "beta": 121.52}, "sites": [["Tl", "4i", 0.2372, 0, 0.2987], ["In", "2a", 0, 0, 0], ["In", "2c", 0, 0, 0.5], ["In", "4i", 0.3374, 0, 0.0986], ["In", "4i", 0.4537, 0, 0.6947], ["S", "4i", 0.0725, 0, 0.8894], ["S", "4i", 0.113, 0, 0.4498], ["S", "4i", 0.239, 0, 0.8709], ["S", "4i", 0.4128, 0, 0.8442], ["S", "4i", 0.4357, 0, 0.3435]], "relaxed_in": "r²SCAN", "starting_structure": "a measured one from the Crystallography Open Database", "slab": {"atoms": 162, "thickness_A": 17.4, "surface_cell": {"a": 12.93, "b": 17.68, "gamma": 83.0}}}, "ground_state": {"method": "r²SCAN", "program": "dft", "energy_above_hull_meV_per_atom": 0, "magnetic_order": "none"}, "notes_on_the_results": {"notes": ["Relaxing moves S atoms by up to 1.4 Å, so the values are of a face that has rearranged, and may no longer end as it was cut.", "The values leave out spin–orbit coupling, which takes the crystal's gap from 2.13 to 2.10 eV, and can move both band edges."]}, "run_times": {"this_property": ["The learned potential PET-OMat, first guess at the structure, which DFT may not use (18 atoms): 11 s on 4 vCPUs (Intel Xeon).", "The learned potential PET-OMat, screening and relaxations of candidate slabs, 3 runs (at most 128 atoms): from 80 s (1 face) to 12 min (14 faces) on 16 vCPUs (AMD EPYC), summing to 15 min.", "r²SCAN single point, 16 runs: from 11 s (18 atoms, 52 k-points) to 2.1 min (54 atoms, 70 k-points, cell with vacuum) on 16 vCPUs (AMD EPYC), summing to 13 min.", "r²SCAN single point, 3 runs: from 18 s (18 atoms, 36 k-points) to 31 s (36 atoms, 4 k-points, cell with vacuum) on 4 vCPUs, summing to 70 s.", "r²SCAN relaxation in a fixed cell, 6 runs (cell with vacuum): from 31 s (36 atoms, 10 k-points, 7 steps) to 86 s (162 atoms, 2 k-points, 6 steps) on 16 vCPUs (AMD EPYC), summing to 5.7 min.", "r²SCAN single point with band energies, 3 runs (cell with vacuum): from 53 s (54 atoms, 12 k-points, bands at 21 k-points) to 5.2 min (162 atoms, 4 k-points, bands at 14 k-points) on 16 vCPUs (AMD EPYC), summing to 7.2 min.", "r²SCAN single point with band energies, 2 runs (18 atoms, 24 k-points, bands at 1 k-point): 12 s each on 4 vCPUs (AMD EPYC).", "HSE06 single point with band energies (18 atoms, 24 k-points, bands at 2 k-points): 33 s on 16 vCPUs (AMD EPYC).", "HSE06 single point, 3 runs (cell with vacuum): from 56 s (36 atoms, 4 k-points) to 2.1 min (108 atoms, 1 k-point) on 16 vCPUs (AMD EPYC), summing to 4.3 min.", "Together these used 12 vCPU-hours.", "These runs were for 5 cuts of its faces together."]}}